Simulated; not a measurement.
{"formula": "GaV3O9", "space_group": "C2/c", "property": "refractive index and optical absorption", "method": {"name": "r²SCAN by independent particles, moved to HSE06's gap, without excitons, local fields, phonons or spin–orbit coupling", "program": "dft", "known_error": "In our tests on 54 crystals with direct gaps over 1.2 eV, it missed the refractive index measured below the gap by 3% on average, while Abbe numbers were about a quarter too high, and absorption near the edge was often only half the measured."}, "notes": ["The onsets share the error of HSE06's gap. In our tests on 25 oxides of early transition metals to which it gave 2 to 4 eV, HSE06 missed the measured gap, mostly an edge of absorption, by 0.4 eV on average, and was usually too wide.", "Coordinates of k are in the reciprocal axes of the conventional cell.", "The remaining notes are on the crystal's structure and ground state.", "In our tests on thirteen oxides of pentavalent V, the gap in r²SCAN was from 13% narrower than the measured one to 30% wider, and more often wider."], "values": {"refractive_index_at_long_wavelengths": 2.01, "electronic_permittivity": 4.04, "refractive_index_at_589_nm": 2.09, "refractive_index_at_589_nm_by_polarisation": {"along b": 2.07, "at 12° from c": 2.09, "at 47° from a": 2.1}, "birefringence_at_long_wavelengths": 0.036, "birefringence_at_589_nm": 0.033, "abbe_number": 18, "onset_of_direct_absorption_at_1_per_μm_eV": 4.07, "onset_above_band_gap_eV": 0.11, "onset_of_direct_absorption_at_10_per_μm_eV": 4.29, "direct_absorption_at_589_nm_per_μm": 0, "efficiency_of_an_ideal_solar_cell_0.5_μm_thick_by_direct_absorption_percent": 0.0}, "structure": {"cell": {"a": 13.937, "b": 6.938, "c": 9.948, "beta": 125.86}, "sites": [["Ga", "4c", 0.25, 0.25, 0], ["V", "4e", 0, 0.4815, 0.25], ["V", "8f", 0.1228, 0.1033, 0.1814], ["O", "4a", 0, 0, 0], ["O", "8f", 0.0732, 0.3318, 0.1949], ["O", "8f", 0.1007, 0.3823, 0.9082], ["O", "8f", 0.1645, 0.0321, 0.8443], ["O", "8f", 0.2334, 0.1286, 0.1637]], "relaxed_in": "r²SCAN", "starting_structure": "a calculated one from the Alexandria database"}, "ground_state": {"method": "r²SCAN", "program": "dft", "energy_above_hull_meV_per_atom": 4, "magnetic_order": "none"}, "notes_on_the_results": {"notes": ["Every transition is moved up by 1.15 eV, which makes the least direct gap 4.00 eV, as in HSE06. The band gap in HSE06 is 3.95 eV, and without phonons nothing is absorbed between the two.", "The transition across r²SCAN's least direct gap, at the zone-boundary point k = (1, 0, 0), is weak: its Kane energy 2|p|²/m is 0.01 eV, as a mean over polarisations. The first transition at that point whose mean Kane energy is 1 eV or more lies 1.17 eV higher.", "Some polarisation reaches 1 per μm at 4.05 eV, and at 4.32 eV all of them do, a spread of 0.26 eV. The first polarisation lies at 25° from c and the last at 19° from a, 82° apart.", "Up to 11 eV, the mean ε₂, smoothed, has peaks of 5.3 at 5.2 eV and 4.2 at 8.4 eV."]}, "run_times": {"this_property": ["HSE06 single point with band energies (26 atoms, 30 k-points, bands at 1 k-point): 36 s on 16 vCPUs (AMD EPYC).", "r²SCAN single point with independent-particle optics, 2 runs (26 atoms, 45 k-points): 39 s (1 k-point for the optics, 72 empty bands) and 9.5 min (112 empty bands) on 4 vCPUs (AMD EPYC).", "Together these used 50 vCPU-minutes."]}}